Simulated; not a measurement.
{"formula": "Ba2LaMoO6", "space_group": "C2/m", "property": "surface energy and band edges", "of": {"face": "(3 1 -1)", "termination": "O, with O at 0.27 Å and O at 1.18 Å beneath it as cut"}, "method": {"name": "r²SCAN+U (U = 2.7 eV on Mo) on a slab, with HSE06 for the band edges that are marked so", "program": "dft", "known_error": "Magnets with a gap are untested, and on ten faces of other crystals ionisation energies were on average 0.8 eV too low in r²SCAN and 0.4 eV off in HSE06, and up to 1.7 and 1.1 too low. No slab in those tests had a U."}, "notes": ["The slab was started in the crystal's magnetic order, and no other was tried at the face.", "The moments are sizes, for each element's outermost atoms, however deep those lie. Each is within a sphere whose radius is about 0.4 of its atom's shortest bond, so a change in that bond at the face changes the value by that alone.", "The cut breaks 18.9 Ba–O (2.81 to 3.36 Å), 3.8 La–O (2.42 Å) and 3.8 Mo–O (2.03 Å) bonds per nm², besides 3.8 Ba–O (3.45 Å) contacts, for the two new faces together.", "In the slab's middle, the orbitals that have a U started from the crystal's own filling. Near its faces they went on from a thinner slab's, which had started from that too. The free atoms were slightly shaken. The outer ions' other fillings weren't searched, and one may lie lower.", "The slab is bare and stoichiometric. A learned potential (PET-OMat) chose its cut and starting positions, from which r²SCAN+U relaxed it, with its middle held. A reconstruction may have been missed.", "The remaining notes are on the crystal's structure and ground state.", "The gap in r²SCAN+U may be too narrow, but a U on Mo or W can also open a gap in a crystal that is really a metal.", "r²SCAN+U can choose the wrong magnetic order, or give one to a crystal that really has none.", "A U can give moments to a compound with one d electron that really has none, as it does the metal SrVO₃, and VO₂, whose ions really pair."], "caution": "Some of these results are doubtful; see the notes after them.", "structure": {"cell": {"a": 10.435, "b": 6.107, "c": 6.168, "beta": 125.54}, "sites": [["Ba", "4i", 0.2471, 0, 0.7376], ["La", "2a", 0, 0, 0], ["Mo", "2d", 0, 0.5, 0.5], ["O", "4i", 0.2807, 0, 0.2126], ["O", "8j", 0.0385, 0.2666, 0.3105]], "relaxed_in": "r²SCAN+U (U = 2.7 eV on Mo)", "starting_structure": "a calculated one, made by putting other elements into a structure from the Materials Project or the Crystallography Open Database and relaxing it with the learned potential PET-OMat", "slab": {"atoms": 60, "thickness_A": 18.1, "surface_cell": {"a": 6.1, "b": 8.68, "gamma": 89.3}}}, "values": {"surface_energy_J_per_m2": 0.75, "ionisation_energy_eV": 3.91, "electron_affinity_eV": 2.83, "ionisation_energy_hse06_eV": 3.97, "electron_affinity_hse06_eV": 2.57, "gap_at_face_eV": 1.09, "tensile_surface_stress_averaged_over_directions_N_per_m": 0.7, "outer_atoms_move_out_from_slab_middle_A": {"O": -0.43}, "moment_within_spheres_of_topmost_atoms_μB": {"Mo": 0.43}, "their_moment_within_spheres_in_the_crystal_μB": {"Mo": 0.52}}, "ground_state": {"method": "r²SCAN+U", "program": "dft", "energy_above_hull_meV_per_atom": 16, "magnetic_order": "antiferromagnetic"}, "notes_on_the_results": {"notes": ["In HSE06 the crystal and the slab may have their open shells in different states, so its band edges are less sure."]}, "run_times": {"this_property": ["The learned potential PET-OMat, first guess at the structure, which DFT may not use (20 atoms): 9 s on 4 vCPUs (Intel Xeon).", "The learned potential PET-OMat, screening and relaxations of candidate slabs, 3 runs (at most 96 atoms): from 1.9 min (1 face) to 10 min (12 faces) on 16 vCPUs (AMD EPYC), summing to 14 min.", "r²SCAN+U relaxation in a fixed cell, 10 runs (spin-polarised): from 36 s (20 atoms, 48 k-points, 6 steps) to 5.3 min (60 atoms, 9 k-points, cell with vacuum, 10 steps) on 16 vCPUs, summing to 20 min.", "r²SCAN+U single point, 17 runs (spin-polarised): from 6 s (20 atoms, 48 k-points) to 14 min (80 atoms, 8 k-points, cell with vacuum) on 16 vCPUs, summing to 33 min.", "r²SCAN+U single point (80 atoms, 54 k-points, spin-polarised, cell with vacuum): 37 min on 32 vCPUs (Intel Xeon).", "r²SCAN+U single point with band energies, 4 runs (spin-polarised): from 9 s (20 atoms, 24 k-points, bands at 1 k-point) to 11 min (60 atoms, 25 k-points, bands at 20 k-points, cell with vacuum) on 16 vCPUs, summing to 20 min.", "HSE06 single point with band energies, 2 runs (20 atoms, 24 k-points, bands at 4 k-points, spin-polarised): 29 s to 2.5 min each on 16 vCPUs.", "PBEsol+U single point, 2 runs (20 atoms, 8 k-points, spin-polarised): 12 s each on 4 vCPUs (AMD EPYC).", "PBEsol+U search for the lowest filling of the orbitals (20 atoms, 8 k-points, spin-polarised, light settings): 97 s on 4 vCPUs (AMD EPYC).", "HSE06 single point, 2 runs (40 atoms, spin-polarised, cell with vacuum): 22 min (4 k-points) and 30 min (9 k-points) on 16 vCPUs (AMD EPYC).", "r²SCAN+U single point, with its SCF unconverged (80 atoms, 8 k-points, spin-polarised, cell with vacuum): 27 min on 16 vCPUs (AMD EPYC).", "r²SCAN+U single point, unfinished (80 atoms, 8 k-points, spin-polarised, cell with vacuum): 5.0 h on 32 vCPUs (Intel Xeon).", "HSE06 single point, unfinished (60 atoms, 6 k-points, spin-polarised, cell with vacuum): 10 h on 16 vCPUs (AMD EPYC).", "HSE06 single point, with its SCF unconverged (40 atoms, 9 k-points, spin-polarised, cell with vacuum): 9.3 min on 16 vCPUs (Intel Xeon).", "Together these used 387 vCPU-hours.", "These runs were for 5 cuts of its faces together."]}}